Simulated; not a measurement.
{"formula": "Tm3Ir", "space_group": "Pnma", "property": "phonon-limited electrical resistivity", "method": {"name": "An attempt at harmonic phonons and their coupling to the electrons by linear response in r²SCAN, without spin–orbit coupling", "program": "our DFT code", "known_error": "In our tests, several metals that have been made had an imaginary phonon in PBEsol, and of the 48 that didn't, three had one in r²SCAN."}, "notes": ["The remaining notes are on the crystal's structure and ground state.", "Tm is calculated as trivalent, with its 4f electrons held in the core, so their moment and levels are left out. Its PAW file is pslibrary's, regenerated with an added f projector that was set by agreement with VASP.", "The ground state's values with spin–orbit coupling are our DFT code's without it, plus the changes that VASP finds in r²SCAN, since our DFT code can't add it with our PAW files that hold 4f electrons in the core."], "structure": {"cell": {"a": 7.11, "b": 8.924, "c": 6.347}, "sites": [["Tm", "4c", 0.0357, 0.25, 0.1208], ["Tm", "8d", 0.1754, 0.061, 0.6777], ["Ir", "4c", 0.3889, 0.25, 0.9664]], "relaxed_in": "r²SCAN", "starting_structure": "a calculated one from the Materials Project"}, "values": {"resistivity_300K_microohm_cm": null}, "ground_state": {"method": "r²SCAN", "program": "our DFT code", "energy_above_hull_meV_per_atom": 0, "magnetic_order_without_4f_moments": "none"}, "notes_on_the_results": {"notes": ["No value is given. In r²SCAN it has an imaginary harmonic phonon, of 0.8i meV at Γ, which is small enough to be an error of the meshes or the functional. In that phonon, Tm has 53% of the atoms' mean square displacement and Ir 47%. That displacement is 49% along b and 42% along c. Of the mean square motion between Tm and its nearest neighbours (Ir), nearly all is across the bonds. There were 2 runs, in which the phonons' mesh, the k-points and the Fermi surface's mesh stood for supercells of the following widths. At 11, 34 and 91 Å, a calculated phonon was imaginary, at 0.8i meV. At 11, 46 and 91 Å, the same happened. Spin–orbit coupling is left out, which may matter with Ir."]}, "run_times": {"this_property": ["Our DFT code, r²SCAN single point (16 atoms, 24 k-points): 17 s on 4 vCPUs (Intel Xeon).", "Our DFT code, r²SCAN single point (16 atoms, 240 k-points): 50 s on 16 vCPUs (AMD EPYC).", "Our DFT code, r²SCAN relaxation (16 atoms, 96 k-points, 2 steps): 10 s on 16 vCPUs (AMD EPYC).", "Our DFT code, r²SCAN DFPT electron–phonon coupling with its ground state, Boltzmann resistivity and Eliashberg equations, completed despite an imaginary phonon, 2 runs (16 atoms, 4-point q-mesh, 2,048-point fine k- and q-mesh): 2.4 h (256 k-points) and 2.4 h (108 k-points) on 60 vCPUs (Intel Xeon).", "Together these used 293 vCPU-hours."]}}